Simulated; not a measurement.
{"material": "amorphous In₅₇Ga₂₄Sn₁₉ oxide", "nominal_atomic_percent": {"Ga": 9.25, "In": 21.97, "O": 61.46, "Sn": 7.32}, "how_its_cells_were_made": "The learned potential PET-MAD-S 1.6 cooled 6 melts of about 98 atoms (starting temperature 3400 to 4400 K) at 75 to 240 K/ps, with its pressure corrected to DFT's, to 45% of their starting temperature, and then to 300 K in a few ps. VASP, in r²SCAN+rVV10 without spin, then relaxed each glass's atoms and volume at 0 K. Springs kept the hot anions from pairing. So fast a quench leaves more disorder than a real glass has, and the composition may really crystallise or unmix.", "cell": "Number 4 of 6. One cell's values scatter about the glass's.", "atoms_in_the_cell": {"Ga": 9, "In": 23, "O": 62, "Sn": 7}, "structure": {"method": "A learned potential's quench, last relaxed in r²SCAN+rVV10 by our DFT code.", "cubic_cell_side_angstrom": 10.846, "positions_angstrom": {"Ga": [[6.14, 9.27, 0.69], [4.61, 0.81, 10.48], [5.49, 2.0, 5.33], [9.88, 6.55, 3.82], [9.36, 9.31, 10.73], [1.6, 4.69, 2.8], [2.54, 2.19, 3.69], [5.21, 4.4, 10.66], [0.56, 8.65, 2.09]], "In": [[3.62, 7.03, 1.44], [2.19, 7.65, 4.74], [10.51, 9.78, 7.61], [7.77, 4.27, 4.91], [7.55, 0.16, 2.95], [2.24, 2.89, 0.5], [7.55, 3.71, 8.35], [0.32, 3.41, 5.2], [3.56, 10.4, 2.36], [0.23, 2.58, 8.62], [5.26, 6.26, 7.47], [2.61, 5.5, 9.11], [0.22, 10.46, 4.5], [7.39, 6.89, 2.36], [1.67, 10.79, 9.92], [3.83, 2.7, 8.32], [8.24, 3.64, 1.41], [2.63, 0.4, 6.6], [10.56, 6.01, 7.4], [4.26, 5.22, 4.33], [5.91, 9.58, 7.86], [10.63, 1.02, 1.54], [5.42, 8.32, 4.36]], "O": [[4.29, 8.91, 1.01], [6.26, 5.17, 9.34], [8.9, 5.21, 0.14], [6.6, 8.8, 5.96], [6.82, 7.47, 0.43], [0.1, 5.0, 3.78], [8.26, 5.06, 3.02], [3.8, 7.25, 8.69], [2.94, 0.62, 0.63], [4.17, 1.26, 3.71], [6.83, 7.62, 8.24], [3.56, 9.03, 3.92], [0.38, 4.02, 7.13], [5.36, 6.61, 3.0], [3.99, 9.59, 7.0], [1.46, 9.49, 6.1], [8.3, 7.64, 4.11], [4.07, 1.88, 6.42], [1.12, 2.42, 2.47], [8.98, 1.93, 0.48], [6.79, 0.72, 4.98], [2.4, 3.9, 4.47], [9.34, 5.8, 5.59], [6.49, 9.25, 2.65], [5.77, 10.25, 9.91], [3.51, 3.37, 2.18], [4.14, 6.89, 5.61], [2.06, 3.46, 9.26], [9.05, 2.17, 8.21], [7.32, 2.23, 2.77], [1.04, 4.69, 1.03], [0.65, 1.68, 10.55], [9.85, 7.23, 1.92], [1.6, 6.82, 6.67], [7.88, 10.22, 0.55], [7.27, 0.3, 7.84], [0.31, 8.08, 3.94], [9.19, 2.69, 5.16], [1.43, 10.24, 2.78], [6.7, 2.39, 9.73], [9.61, 7.96, 7.16], [8.65, 5.45, 8.22], [5.55, 3.58, 4.25], [5.44, 0.78, 1.38], [9.48, 7.63, 10.09], [9.61, 10.71, 5.99], [6.17, 4.15, 1.32], [0.65, 6.01, 9.33], [6.66, 5.8, 5.95], [6.87, 2.92, 6.5], [1.52, 7.49, 1.0], [9.59, 0.11, 3.09], [2.7, 6.19, 3.18], [9.49, 10.47, 9.3], [3.76, 5.49, 0.07], [4.02, 4.64, 7.73], [1.27, 9.03, 8.92], [1.41, 1.4, 5.04], [4.31, 2.77, 10.42], [3.52, 0.7, 8.89], [0.97, 0.74, 7.91], [0.05, 9.86, 0.69]], "Sn": [[5.36, 2.57, 2.35], [8.25, 1.28, 6.34], [7.99, 0.9, 9.76], [2.56, 8.32, 7.6], [7.81, 6.54, 9.73], [8.01, 7.35, 6.14], [10.75, 6.25, 0.33]]}}, "density": {"method": "The volume that VASP's r²SCAN+rVV10 gave after the learned potential's quench.", "known_error": "It was 4% from the measured density (root mean square) in 45 oxide glasses and dense films.", "g_per_cm3": 6.63}, "thermal_conductivity": {"method": "Calculated by the harmonic theory of Allen and Feldman, in r²SCAN+rVV10 without spin, by our plane-wave PAW DFT code. That relaxed the cell's atoms again at its volume, to 0.003 eV/Å, and found its force constants by perturbation theory, at 500 eV and Γ. They were interpolated to 4×4×4 wavevectors, with the long-ranged forces of the Born charges. A mode's diffusivity sums its couplings to the others by the heat flux, and we gave that sum's delta function a Gaussian's standard deviation of 1 meV, which is four spacings of the lower half of the modes. The modes have Bose–Einstein statistics, and the structure is frozen at every temperature. Anharmonicity, the long free paths of sound waves, any electrons' heat and a film's interfaces are left out.", "known_error": "It usually reads low, and it failed its check on films. For about 55 bulk oxide glasses at room temperature, it gave a median 0.8 of the measured value, and 0.65 to 1.1 for eight in ten. About a quarter of those were measured as diffusivities, which we multiplied by our own heat capacities. For 19 oxide and nitride films the median was 0.8 too, but that range was 0.5 to 1.6, and it predicted the changes between one laboratory's films no better than assuming none. In–Zn and In–Ga–Zn oxides read 0.45 to 0.75, and no oxide of Hf or Zr could be checked. Other temperatures are nearly unchecked, and the cold values can be much lower still, as Si₃N₄'s was at 100 K.", "cautions": ["Some of these results are doubtful; see the notes after them."], "at_300_k_w_per_m_k": 0.814, "along_x_y_and_z_at_300_k_w_per_m_k": [0.848, 0.784, 0.81], "by_temperature_w_per_m_k": {"100 K": 0.446, "150 K": 0.592, "200 K": 0.694, "250 K": 0.765, "300 K": 0.814, "400 K": 0.873, "500 K": 0.906, "600 K": 0.925}, "notes_on_the_results": {"cautions": ["In this cell, some interpolated modes away from Γ are imaginary, and are left out."]}}, "dielectric_response": {"method": "Perturbation theory in r²SCAN+rVV10 by our DFT code, on a shifted 2×2×2 mesh, with the ions' part from the harmonic modes at Γ. One soft mode can dominate that part in a cell.", "known_error": "These weren't themselves checked against measurements. In 356 oxide cells both constants were a median 2% above those of a method in VASP, whose static constant erred by about 25% against measured oxides. That one was 1.6 to 1.8 times too high for five of nine films with much La or Zr, and only 0.4 to 0.6 of the four highest measured constants, those of Nb₂O₅, SrTa₂O₆, LaLuO₃ and a bismuth borate.", "electronic_dielectric_constant": 4.31, "static_dielectric_constant": 16.6, "mean_born_charges_e": {"Ga": 3.04, "In": 3.3, "O": -2.12, "Sn": 4.01}}, "notes_on_the_results": {"remarks": ["1 of the 6 melts showed Bragg peaks at first, and ended amorphous only when cooled again, faster."]}, "run_times": ["r²SCAN+rVV10 relaxation, perturbation theory with a field and Allen–Feldman sums in our DFT code (101 atoms): 625 s on 16 vCPUs (AMD EPYC)."]}